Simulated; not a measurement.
{"formula": "GdHCl2", "space_group": "P6_3/mmc", "property": "band gap", "method": {"name": "HSE06, without phonons or spin–orbit coupling", "program": "dft", "known_error": "In our tests on ten ionic halides to which it gave 4 to 6 eV, HSE06 was 1.1 to 2.6 eV narrower than the measured band gap."}, "notes": ["Whether the gap is direct is judged in the zone of the magnetic cell, which is twice as large as the crystal's primitive cell and folds its bands.", "HSE06 with spin–orbit coupling isn't set up here for magnets.", "The remaining notes are on the crystal's structure and ground state.", "r²SCAN+rVV10 can choose the wrong magnetic order, or give one to a crystal that really has none."], "structure": {"cell": {"a": 3.782, "c": 12.927}, "sites": [["Gd", "2b", 0, 0, 0.25], ["H", "2c", "1/3", "2/3", 0.25], ["Cl", "4f", "1/3", "2/3", 0.6139]], "relaxed_in": "r²SCAN+rVV10", "starting_structure": "a calculated one from the Open Quantum Materials Database"}, "values": {"band_gap_eV": 5.34, "gap_type": "direct", "least_direct_gap_eV": 5.34, "band_gap_with_spin_orbit_eV": null}, "ground_state": {"method": "r²SCAN+rVV10", "program": "dft", "energy_above_hull_meV_per_atom": 0, "band_gap_eV": 3.73, "magnetic_order": "antiferromagnetic"}, "run_times": {"this_property": ["HSE06 single point with band energies (16 atoms, 20 k-points, bands at 6 k-points, spin-polarised): 62 s on 16 vCPUs (Intel Xeon)."]}}